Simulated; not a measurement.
{"formula": "BaAu9In2", "space_group": "R-3m", "property": "optical response and colour of a metal", "method": {"name": "r²SCAN", "program": "dft", "known_error": "In our tests on 21 metals, its reflectance near 633 nm missed the measured one by 4 percentage points in the median, but by 19 to 28 in copper, TiN and AuAl₂, and in an earlier test by 38 in VN."}, "notes": ["The spectrum is that of independent particles, without local fields or spin–orbit coupling. The free electrons' damping isn't calculated, but taken as 0.1 eV. The transitions between bands are smeared by 0.1 eV, and their lifetimes, which would smooth peaks and dips, are left out.", "A reflectance is a flat surface's at normal incidence, and the colour is that of its mirror reflection in daylight. They and ε are means over polarisations. The film is free-standing and has that mean ε, and the sunlight is AM1.5G. The sphere is far smaller than the wavelength, and a value for a range is a mean over photon energy.", "r²SCAN puts the filled d bands of Au too high, so any transitions from them begin too low, in a true metal by some tenths of an eV.", "The lowest plasmon is taken as the first energy at which ε₁ rises through zero with an ε₂ under 2, or under 5 if that zero is sharp."], "structure": {"cell": {"a": 5.754, "c": 26.675}, "sites": [["Ba", "3a", 0, 0, 0], ["Au", "3b", 0, 0, 0.5], ["Au", "6c", 0, 0, 0.3338], ["Au", "18h", 0.1637, 0.8363, 0.2474], ["In", "6c", 0, 0, 0.1478]], "relaxed_in": "r²SCAN", "starting_structure": "a calculated one from the Alexandria database"}, "values": {"unscreened_plasma_energy_of_free_electrons_eV": 4.28, "least_unscreened_plasma_energy_over_polarisations_eV": 4.06, "polarisation_of_plasmon_and_onset": "along c", "lowest_plasmon_eV": null, "interband_onset_eV": null, "reflectance_percent": {"450 nm": 55, "550 nm": 57, "633 nm": 57, "650 nm": 57}, "permittivity_at_633_nm": {"ε1": -5.9, "ε2": 15}, "interband_ε2": {"0.5 eV": 117, "0.75 eV": 60, "1 eV": 39, "1.25 eV": 31, "1.5 eV": 19, "2 eV": 15, "3 eV": 9.6, "5 eV": 4.6}, "plasmonic_quality_−ε1/ε2_at_633_nm": 0.4, "colour_CIELAB": {"L*": 80, "a*": -1, "b*": 2, "C*": 2}, "sunlight_absorbed_by_an_opaque_piece_percent": 33, "daylight_through_a_10_nm_film_percent": 30, "width_of_hyperbolic_range_eV": 0.0, "absorption_of_a_small_sphere_in_water_um2_per_um3": {"400 to 700 nm": 21, "700 to 1350 nm": 4.6}, "mean_interband_ε2_from_800_to_2500_nm": 47}, "ground_state": {"method": "r²SCAN", "program": "dft", "energy_above_hull_meV_per_atom": 64, "magnetic_order": "none"}, "notes_on_the_results": {"notes": ["The free electrons' plasma energy is 4.28 eV (4.1 across c and 4.7 along c). The plasmon is given for light polarised along c, where the crystal conducts best. That polarisation's ε₁ first rises through zero at 8.55 eV, but with an ε₂ of 2.4 that is too damped to count as a plasmon. With such a loss a zero counts only if its width is under a fifth of its energy, and this one's width is 7.82 eV. That polarisation has no plasmon up to 20 eV.", "For light polarised along c, the ε₂ of the transitions between bands is already over 1 at 0.3 eV, the lowest energy that is looked at, so no onset is given.", "At 633 nm, by axis, ε is −2.5 + 13i across c and −13 + 17i along c. Depending on the polarisation, it reflects 51% across c and 68% along c, a contrast of 17 points.", "The absorption of a small sphere of it in water has no strong, clear peak between 0.5 and 5 eV, but rises to 91 μm² per μm³ by 5 eV. The sphere's plasmon needs ε₁ near −3.5 and a small ε₂."]}, "run_times": {"this_property": ["r²SCAN single point with independent-particle optics (12 atoms, 256 k-points, 182 bands, k·p interpolation between the k-points): 3.7 min on 4 vCPUs (Intel Xeon)."]}}